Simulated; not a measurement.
{"formula": "RbEuBi", "space_group": "P4/nmm", "property": "effective masses", "method": {"name": "r²SCAN+rVV10 without spin–orbit coupling or phonons, as the bare bands' conductivity masses, averaged over each edge's carriers at 300 K", "program": "The DFT code and BoltzTraP2 26.3.1", "known_error": "We have no test on magnets or on bands as narrow as its holes', whose masses depend strongly on the functional, and whose real carriers often hop as small polarons."}, "notes": ["A carrier's mass is the harmonic mean over directions.", "The distance to the next band is the least at one k-point, among the states within 0.1 eV of the edge.", "A density-of-states mass is that of one band with both spins which would hold as many carriers.", "The moments are held in their order, which a real crystal may have lost at 300 K. Another order, even of nearly the same energy, can halve or double a heavy mass.", "Values are capped at 50 mₑ. A heavier mass is only rough, and the interpolation's noise can make it far too light.", "r²SCAN+rVV10 puts europium's filled 4f states too high, so the holes here may be theirs where a real crystal's aren't.", "Coordinates of k are in the reciprocal axes of the conventional cell.", "The remaining notes are on the crystal's structure and ground state.", "r²SCAN can make the volume of a compound of divalent Eu 5% too small.", "r²SCAN puts europium's filled 4f states too high, so the real gap may be much wider than r²SCAN's.", "The ground state's two gaps alone don't show whether spin–orbit coupling has inverted the bands.", "With spin–orbit coupling a gap in r²SCAN+rVV10 is usually too narrow, unless the bands are inverted, so it needn't be nearer the real one than the gap without.", "r²SCAN+rVV10 can choose the wrong magnetic order, or give one to a crystal that really has none."], "caution": "Some of these results are doubtful; see the notes after them.", "values": {"electron_mass_mₑ": 0.31, "electron_masses_by_direction_mₑ": {"in the ab plane": 0.28, "along c": 0.36}, "electron_density_of_states_mass_mₑ": 0.19, "effective_density_of_conduction_states_at_300_K_per_cm3": 2.1e+18, "conduction_bottom_at": "Γ", "distance_to_the_next_conduction_band_of_its_spin_eV": 0.0, "distance_to_the_conduction_bottom_of_the_other_spin_eV": 0.08, "hole_mass_mₑ": 47, "hole_masses_by_direction_mₑ": {"in the ab plane": 33, "along c": "over 50"}, "hole_density_of_states_mass_mₑ": 39, "effective_density_of_valence_states_at_300_K_per_cm3": 6.2e+21, "valence_top_at": "near k = (0.29, 0.29, 0)", "distance_to_the_next_valence_band_of_its_spin_eV": 0.0, "distance_to_the_valence_top_of_the_other_spin_eV": 0.93}, "structure": {"origin_choice": 2, "cell": {"a": 5.545, "c": 8.737}, "sites": [["Rb", "2c", 0.25, 0.25, 0.3675], ["Eu", "2a", 0.75, 0.25, 0], ["Bi", "2c", 0.25, 0.25, 0.7919]], "relaxed_in": "r²SCAN+rVV10", "starting_structure": "a calculated one, made by putting other elements into a structure from the Materials Project or the Crystallography Open Database and relaxing it with the learned potential PET-OMat"}, "ground_state": {"method": "r²SCAN+rVV10", "program": "dft", "energy_above_hull_meV_per_atom": 15, "magnetic_order": "ferromagnetic", "kind_of_order_is_decided_in_this_method": false}, "notes_on_the_results": {"notes": ["Spin–orbit coupling, which is left out, takes much of r²SCAN+rVV10's gap, so the real masses may be far from these, and even several times lighter.", "Holes, whose edge lies at a point near k = (0.29, 0.29, 0): 32.7 mₑ in the ab plane and 450 along c, with a harmonic mean of 47.3. Their density-of-states mass, that of one band with both spins which would hold as many carriers as all their valleys do, is 39.3 mₑ. At the edge's own wavevector, the next band of its spin lies 0.02 eV lower. Among the states within 0.1 eV of the edge, that vertical distance falls to zero. The other spin's edge lies about 0.93 eV lower.", "HSE06 puts the valence top at M, so the holes' masses may differ from these.", "The gap of these bands, 0.25 eV, is well under HSE06's, 1.22, so a light band's mass is probably too light.", "A check of the slopes at some points suggests that the interpolation makes the holes about 11% too heavy.", "The remaining notes are on the crystal's structure and ground state.", "The magnetic order is undecided, since the lowest states are too close to rank with confidence.", "The gap depends on the order: in r²SCAN+rVV10 and on the same k-points, another state, with opposed spins and no net moment, has a gap that is 0.06 eV wider."]}, "run_times": {"this_property": ["r²SCAN+rVV10 single point with band energies, 6 runs (6 atoms, 200 k-points, spin-polarised): from 17 s (bands at 51 k-points) to 43 s (bands at 320 k-points) on 16 vCPUs (Intel Xeon), summing to 2.6 min.", "r²SCAN+rVV10 single point with band energies (6 atoms, 200 k-points, bands at 1 k-point, spin-polarised): 24 s on 4 vCPUs (Intel Xeon).", "BoltzTraP2, band interpolation and Boltzmann transport (6 atoms, 17 bands, 274 irreducible k-points): 10 s on 4 vCPUs (AMD EPYC).", "Together these used 44 vCPU-minutes."]}}